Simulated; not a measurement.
{"formula": "Sc8C3P2", "space_group": "C2/m", "property": "relaxed structure and formation energy", "method": {"name": "r²SCAN", "program": "dft", "known_error": "On alloys and other crystals with few anions or none in our tests, it missed measured formation enthalpies by 0.05 eV per atom and volumes by 1.5% on average. Its competing phases and elements may have used any of our builds. Put on one zero, their energies agreed within 0.13 meV per atom in nine of ten, but about one magnetic run in fifty ended in another state."}, "notes": ["A learned potential took the relaxation's first steps, and DFT finished it. No distortion of lower symmetry was looked for, except any that an order of spins or orbitals brings, so the crystal may be unstable against one.", "The hull is built from a list of measured and predicted phases of these elements, in the same method. Most of those were relaxed by a learned potential and then loosely by DFT, which in a few left the potential's cell as it was.", "In our tests the cohesive energies of 22 transition metals missed by 0.4 eV per atom on average, and a compound carries its elements' errors in proportion.", "The states at the Fermi level are averaged over about 0.1 eV.", "A label such as Sc1 counts that element's sites, in the structure's order.", "Our list of phases has no other structure of this formula, so none was compared."], "caution": "Some of these results are doubtful; see the notes after them.", "values": {"formation_energy_eV_per_atom": -0.839, "energy_above_hull_meV_per_atom": 106, "cohesive_energy_eV_per_atom": 5.6, "band_gap_eV": 0.0, "states_at_fermi_level_per_eV_per_atom": 0.58, "unenhanced_sommerfeld_coefficient_mJ_per_K2_per_mol_of_atoms": 1.37, "density_g_per_cm3": 3.14, "volume_Å3_per_atom": 18.61, "magnetic_order": "ferromagnetic", "kind_of_order_is_decided_in_this_method": false, "net_moment_μB_per_formula_unit": 2.03, "dimensions_of_bonding": 3, "is_polar": false, "nearest_neighbours_Å": {"Sc–C": 2.24, "Sc–P": 2.62}, "neighbours": {"Sc1": "3 C at 2.30 Å, 1 P at 2.66 Å and 9 Sc at 3.02 to 3.40 Å", "Sc2": "2 C at 2.24 Å (95° apart), 1 P at 2.62 Å and 9 Sc at 3.04 to 3.48 Å", "Sc3": "2 C at 2.29 and 2.30 Å (96° apart), 2 P at 2.66 and 2.69 Å and 10 Sc at 3.07 to 3.58 Å", "C1": "6 Sc (4 at 2.29 and 2 at 2.30 Å)", "C2": "6 Sc (2 at 2.24 and 4 at 2.30 Å)", "P": "6 Sc (1 at 2.62, 3 at 2.66 and 2 at 2.69 Å)"}, "lowest_mixture_of_other_formulas": [{"formula": "Sc3CP", "space_group": "Cmcm", "share_of_atoms": 0.769, "formation_energy_eV_per_atom": -1.055, "structure_is_from": "OQMD"}, {"formula": "Sc2C", "space_group": "R-3m", "share_of_atoms": 0.231, "formation_energy_eV_per_atom": -0.579, "structure_is_by_analogy": true}], "energy_above_that_mixture_meV_per_atom": 106}, "structure": {"cell": {"a": 12.829, "b": 6.777, "c": 5.861, "beta": 108.3}, "sites": [["Sc", "4i", 0.0962, 0, 0.4034], ["Sc", "4i", 0.404, 0, 0.5996], ["Sc", "8j", 0.1047, 0.2359, 0.8968], ["C", "2a", 0, 0, 0], ["C", "4h", 0, 0.2566, 0.5], ["P", "4i", 0.2565, 0, 0.8231]], "relaxed_in": "r²SCAN", "before_relaxation": {"source": "a calculated one from the Alexandria database", "space_group": "C2/m", "cell": {"a": 12.873, "b": 6.769, "c": 5.864, "beta": 108.26}, "sites": [["Sc", "4i", 0.0965, 0, 0.4044], ["Sc", "4i", 0.4036, 0, 0.5994], ["Sc", "8j", 0.1042, 0.236, 0.8964], ["C", "2a", 0, 0, 0], ["C", "4h", 0, 0.2569, 0.5], ["P", "4i", 0.2567, 0, 0.8266]]}}, "notes_on_the_results": {"notes": ["Through its 3 C and 1 P, Sc1 shares edges with 5 Sc, and corners with 10 Sc (Sc–C/P–Sc 90 to 180°). Through its 2 C and 1 P, Sc2 shares an edge with 1 Sc, and corners with 13 Sc (Sc–C/P–Sc 82 to 178°). Through its 2 C and 2 P, Sc3 shares edges with 4 Sc, and corners with 12 Sc (Sc–C/P–Sc 82 to 180°).", "The formation energy is relative to hcp Sc (ferromagnetic in r²SCAN, unlike the real metal; the moments lower that metal by about 40 meV per Sc atom), graphite and black P (measured enthalpies usually start from red P or else from white P, which lies higher).", "The magnetic order is undecided, since a rougher run with opposed spins, which are slight within the atomic spheres, ended near or below parallel spins and wasn't followed up. DFT often gives a metal weak moments that the real one lacks, so this one's may not be real."]}, "run_times": {"relaxation_and_ground_state": ["The learned potential PET-MAD, first guess at the structure, which DFT may not use (13 atoms): 16 s on 4 vCPUs (AMD EPYC).", "r²SCAN single point, 2 runs (13 atoms): 14 s (147 k-points, light settings) and 17 s (48 k-points, spin-polarised) on 4 vCPUs (Intel Xeon).", "r²SCAN single point, 11 runs (13 atoms): from 7 s (147 k-points, spin-polarised, light settings) to 46 s (384 k-points, spin-polarised) on 16 vCPUs, summing to 3.3 min.", "r²SCAN relaxation, 2 runs (13 atoms, 189 k-points): 19 s (5 steps) and 51 s (spin-polarised, 6 steps) on 16 vCPUs.", "r²SCAN single point with band energies (13 atoms, 384 k-points, bands at 276 k-points, spin-polarised): 91 s on 16 vCPUs (Intel Xeon).", "Together these used 99 vCPU-minutes."]}}